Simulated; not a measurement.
{"formula": "CrN", "space_group": "Fm-3m", "property": "optical phonons", "units": {"highest phonon at Γ without LO–TO splitting": "cm⁻¹", "TO phonon at Γ": "cm⁻¹", "highest phonon at Γ with LO–TO splitting": "cm⁻¹", "LO phonon at Γ": "cm⁻¹"}, "notes": ["The starting structure is a measured one from the Crystallography Open Database, with 2 atoms in the primitive cell.", "The ground states with a U are in PBE+U (U = 2.8 eV on Cr).", "Each ground state has the lowest of a few collinear magnetic orders, which needn't be the real crystal's.", "A method without structure_from relaxed the crystal itself. Its time sums all of its runs on this crystal, with any search of magnetic orders. A method with structure_from starts from that ground state, whose runs its time leaves out, and so does one with relaxed_again_from, which then relaxes the crystal by its own method. Runs on elements and free atoms, which many crystals share, are mostly left out too. Machines differ, so like runs' times can differ severalfold. K-points are counted before symmetry."], "calculated": {"learned potentials": [{"method": "PET-OMat, harmonic, on a structure that the potential relaxed and DFT didn't", "program": "the learned potential PET-OMat", "relaxed_again_from": "r²SCAN", "calculation": "harmonic phonons in a learned potential", "values": {"highest phonon at Γ without LO–TO splitting": 190, "TO phonon at Γ": 190}, "vCPU_hours": 0.023, "longest_run": "phonopy, phonon spectrum and thermal properties from given force constants (2 atoms): 1 s on 4 vCPUs (AMD EPYC)"}], "the local density approximation": [{"method": "LDA", "program": "our DFT code", "structure_from": "LDA", "calculation": "lattice dynamics at Γ", "magnetic_order_of_its_ground_state": "antiferromagnetic", "qualified_as": {"highest phonon at Γ with LO–TO splitting": "the same as without the splitting, since it is a metal in LDA", "LO phonon at Γ": "the same as its TO mode, since it is a metal in this method"}, "values": {"highest phonon at Γ without LO–TO splitting": 322, "highest phonon at Γ with LO–TO splitting": 322, "TO phonon at Γ": 322, "LO phonon at Γ": 322}, "vCPU_hours": 0.79, "longest_run": "Our DFT code, LDA DFPT Γ-point phonons with their ground state (8 atoms, 12×12×12 k-mesh, spin-polarised): 3.0 min on 16 vCPUs (AMD EPYC)"}], "GGAs": [{"method": "AM05", "program": "VASP 6.6.1", "structure_from": "AM05", "calculation": "lattice dynamics at Γ", "magnetic_order_of_its_ground_state": "antiferromagnetic", "qualified_as": {"highest phonon at Γ with LO–TO splitting": "the same as without the splitting, since it is a metal in AM05", "TO phonon at Γ": "the mean of the levels into which its lower symmetry splits it", "LO phonon at Γ": "the mean of the levels into which its lower symmetry splits it; the same as its TO mode, since it is a metal in this method"}, "values": {"highest phonon at Γ without LO–TO splitting": 366, "highest phonon at Γ with LO–TO splitting": 366, "TO phonon at Γ": 200, "LO phonon at Γ": 200}, "notes_on_the_results": {"notes": ["Its relaxed structure has space group R-3m.", "An imaginary frequency means that in AM05 the crystal would distort along that vibration."]}}, {"method": "BLYP", "program": "our DFT code", "structure_from": "BLYP", "calculation": "lattice dynamics at Γ", "magnetic_order_of_its_ground_state": "antiferromagnetic", "qualified_as": {"highest phonon at Γ with LO–TO splitting": "the same as without the splitting, since it is a metal in BLYP"}, "values": {"highest phonon at Γ without LO–TO splitting": 503, "highest phonon at Γ with LO–TO splitting": 503}, "vCPU_hours": 0.81, "longest_run": "Our DFT code, BLYP DFPT Γ-point phonons with their ground state (8 atoms, 1,188 k-points, spin-polarised): 3.0 min on 16 vCPUs (Intel Xeon)"}, {"method": "PBE", "program": "our DFT code", "structure_from": "PBE", "calculation": "lattice dynamics at Γ", "magnetic_order_of_its_ground_state": "antiferromagnetic", "qualified_as": {"highest phonon at Γ with LO–TO splitting": "the same as without the splitting, since it is a metal in PBE"}, "values": {"highest phonon at Γ without LO–TO splitting": 524, "highest phonon at Γ with LO–TO splitting": 524}, "vCPU_hours": 0.76, "longest_run": "Our DFT code, PBE DFPT Γ-point phonons with their ground state (8 atoms, 1,260 k-points, spin-polarised): 2.9 min on 16 vCPUs (Intel Xeon)"}, {"method": "PBEsol", "program": "our DFT code", "structure_from": "PBEsol", "calculation": "lattice dynamics at Γ", "magnetic_order_of_its_ground_state": "antiferromagnetic", "qualified_as": {"highest phonon at Γ with LO–TO splitting": "the same as without the splitting, since it is a metal in PBEsol"}, "values": {"highest phonon at Γ without LO–TO splitting": 551, "highest phonon at Γ with LO–TO splitting": 551}, "vCPU_hours": 0.89, "longest_run": "Our DFT code, PBEsol DFPT Γ-point phonons with their ground state (8 atoms, 1,296 k-points, spin-polarised): 3.3 min on 16 vCPUs (Intel Xeon)"}, {"method": "PBEsol, harmonic, on the crystal relaxed again in that", "program": "our DFT code", "relaxed_again_from": "r²SCAN", "calculation": "harmonic phonons", "magnetic_order_of_its_ground_state": "antiferromagnetic", "qualified_as": {"highest phonon at Γ without LO–TO splitting": "relaxed again into space group Pmmn", "TO phonon at Γ": "relaxed again into space group Pmmn"}, "values": {"highest phonon at Γ without LO–TO splitting": 551, "TO phonon at Γ": 551}, "vCPU_hours": 25, "longest_run": "Our DFT code, PBEsol single point (32 atoms, 490 k-points, spin-polarised): 9.6 min on 16 vCPUs (Intel Xeon)", "notes_on_the_results": {"notes": ["In PBEsol the crystal relaxed again into space group Pmmn. So a difference from a value for the ground state's structure may be partly the structure's."]}}, {"method": "revPBE", "program": "our DFT code", "structure_from": "revPBE", "calculation": "lattice dynamics at Γ", "magnetic_order_of_its_ground_state": "antiferromagnetic", "qualified_as": {"highest phonon at Γ with LO–TO splitting": "the same as without the splitting, since it is a metal in revPBE"}, "values": {"highest phonon at Γ without LO–TO splitting": 510, "highest phonon at Γ with LO–TO splitting": 510}, "vCPU_hours": 1.9, "longest_run": "Our DFT code, revPBE DFPT Γ-point phonons with their ground state (8 atoms, 1,260 k-points, spin-polarised): 7.1 min on 16 vCPUs (Intel Xeon)"}, {"method": "RPBE", "program": "our DFT code", "structure_from": "RPBE", "calculation": "lattice dynamics at Γ", "magnetic_order_of_its_ground_state": "antiferromagnetic", "qualified_as": {"highest phonon at Γ with LO–TO splitting": "the same as without the splitting, since it is a metal in RPBE"}, "values": {"highest phonon at Γ without LO–TO splitting": 505, "highest phonon at Γ with LO–TO splitting": 505}, "vCPU_hours": 1.9, "longest_run": "Our DFT code, RPBE DFPT Γ-point phonons with their ground state (8 atoms, 1,260 k-points, spin-polarised): 7.2 min on 16 vCPUs (Intel Xeon)"}], "GGAs with dispersion forces": [{"method": "BEEF-vdW", "program": "VASP 6.6.1", "structure_from": "BEEF-vdW", "calculation": "lattice dynamics at Γ", "magnetic_order_of_its_ground_state": "antiferromagnetic", "qualified_as": {"highest phonon at Γ with LO–TO splitting": "the same as without the splitting, since it is a metal in BEEF-vdW"}, "values": {"highest phonon at Γ without LO–TO splitting": 519, "highest phonon at Γ with LO–TO splitting": 519}}, {"method": "optB86b-vdW", "program": "VASP 6.6.1", "structure_from": "optB86b-vdW", "calculation": "lattice dynamics at Γ", "magnetic_order_of_its_ground_state": "antiferromagnetic", "qualified_as": {"highest phonon at Γ with LO–TO splitting": "the same as without the splitting, since it is a metal in optB86b-vdW"}, "values": {"highest phonon at Γ without LO–TO splitting": 545, "highest phonon at Γ with LO–TO splitting": 545}}, {"method": "optB88-vdW", "program": "VASP 6.6.1", "structure_from": "optB88-vdW", "calculation": "lattice dynamics at Γ", "magnetic_order_of_its_ground_state": "antiferromagnetic", "qualified_as": {"highest phonon at Γ with LO–TO splitting": "the same as without the splitting, since it is a metal in optB88-vdW"}, "values": {"highest phonon at Γ without LO–TO splitting": 537, "highest phonon at Γ with LO–TO splitting": 537}}, {"method": "PBE+D3", "program": "our DFT code", "structure_from": "PBE+D3", "calculation": "lattice dynamics at Γ", "magnetic_order_of_its_ground_state": "antiferromagnetic", "qualified_as": {"highest phonon at Γ with LO–TO splitting": "the same as without the splitting, since it is a metal in PBE+D3"}, "values": {"highest phonon at Γ without LO–TO splitting": 548, "highest phonon at Γ with LO–TO splitting": 548}, "vCPU_hours": 1.8, "longest_run": "Our DFT code, PBE+D3 DFPT Γ-point phonons with their ground state (8 atoms, 1,296 k-points, spin-polarised): 6.9 min on 16 vCPUs (Intel Xeon)"}, {"method": "rev-vdW-DF2", "program": "VASP 6.6.1", "structure_from": "rev-vdW-DF2", "calculation": "lattice dynamics at Γ", "magnetic_order_of_its_ground_state": "antiferromagnetic", "qualified_as": {"highest phonon at Γ with LO–TO splitting": "the same as without the splitting, since it is a metal in rev-vdW-DF2"}, "values": {"highest phonon at Γ without LO–TO splitting": 544, "highest phonon at Γ with LO–TO splitting": 544}}, {"method": "revPBE+D3", "program": "our DFT code", "structure_from": "revPBE+D3", "calculation": "lattice dynamics at Γ", "magnetic_order_of_its_ground_state": "antiferromagnetic", "qualified_as": {"highest phonon at Γ with LO–TO splitting": "the same as without the splitting, since it is a metal in revPBE+D3"}, "values": {"highest phonon at Γ without LO–TO splitting": 559, "highest phonon at Γ with LO–TO splitting": 559}, "vCPU_hours": 2.2, "longest_run": "Our DFT code, revPBE+D3 DFPT Γ-point phonons with their ground state (8 atoms, 1,296 k-points, spin-polarised): 8.2 min on 16 vCPUs (Intel Xeon)"}, {"method": "rVV10", "program": "VASP 6.6.1", "structure_from": "rVV10", "calculation": "lattice dynamics at Γ", "magnetic_order_of_its_ground_state": "antiferromagnetic", "qualified_as": {"highest phonon at Γ with LO–TO splitting": "the same as without the splitting, since it is a metal in rVV10"}, "values": {"highest phonon at Γ without LO–TO splitting": 521, "highest phonon at Γ with LO–TO splitting": 521}}, {"method": "vdW-DF-cx", "program": "VASP 6.6.1", "structure_from": "vdW-DF-cx", "calculation": "lattice dynamics at Γ", "magnetic_order_of_its_ground_state": "antiferromagnetic", "qualified_as": {"highest phonon at Γ with LO–TO splitting": "the same as without the splitting, since it is a metal in vdW-DF-cx"}, "values": {"highest phonon at Γ without LO–TO splitting": 552, "highest phonon at Γ with LO–TO splitting": 552}}, {"method": "vdW-DF2", "program": "VASP 6.6.1", "structure_from": "vdW-DF2", "calculation": "lattice dynamics at Γ", "magnetic_order_of_its_ground_state": "antiferromagnetic", "qualified_as": {"highest phonon at Γ with LO–TO splitting": "the same as without the splitting, since it is a metal in vdW-DF2"}, "values": {"highest phonon at Γ without LO–TO splitting": 495, "highest phonon at Γ with LO–TO splitting": 495}}, {"method": "vdW-DF3-opt2", "program": "VASP 6.6.1", "structure_from": "vdW-DF3-opt2", "calculation": "lattice dynamics at Γ", "magnetic_order_of_its_ground_state": "antiferromagnetic", "qualified_as": {"highest phonon at Γ with LO–TO splitting": "the same as without the splitting, since it is a metal in vdW-DF3-opt2"}, "values": {"highest phonon at Γ without LO–TO splitting": 547, "highest phonon at Γ with LO–TO splitting": 547}}], "meta-GGAs": [{"method": "LAK", "program": "VASP 6.6.1", "structure_from": "LAK", "calculation": "lattice dynamics at Γ", "magnetic_order_of_its_ground_state": "antiferromagnetic", "values": {"highest phonon at Γ without LO–TO splitting": 413, "TO phonon at Γ": 413}}, {"method": "MS2", "program": "VASP 6.6.1", "structure_from": "MS2", "calculation": "lattice dynamics at Γ", "magnetic_order_of_its_ground_state": "antiferromagnetic", "values": {"highest phonon at Γ without LO–TO splitting": 438, "TO phonon at Γ": 438}}, {"method": "OFR2", "program": "VASP 6.6.1", "structure_from": "OFR2", "calculation": "lattice dynamics at Γ", "magnetic_order_of_its_ground_state": "antiferromagnetic", "qualified_as": {"highest phonon at Γ with LO–TO splitting": "the same as without the splitting, since it is a metal in OFR2"}, "values": {"highest phonon at Γ without LO–TO splitting": 551, "highest phonon at Γ with LO–TO splitting": 551}}, {"method": "revTPSS", "program": "VASP 6.6.1", "structure_from": "revTPSS", "calculation": "lattice dynamics at Γ", "magnetic_order_of_its_ground_state": "antiferromagnetic", "qualified_as": {"highest phonon at Γ with LO–TO splitting": "the same as without the splitting, since it is a metal in revTPSS"}, "values": {"highest phonon at Γ without LO–TO splitting": 556, "highest phonon at Γ with LO–TO splitting": 556}}, {"method": "r²SCAN", "program": "our DFT code", "structure_from": "r²SCAN", "calculation": "lattice dynamics at Γ", "magnetic_order_of_its_ground_state": "antiferromagnetic", "values": {"highest phonon at Γ without LO–TO splitting": 382, "TO phonon at Γ": 382}, "vCPU_hours": 0.43, "longest_run": "Our DFT code, r²SCAN finite-difference Γ-point phonons with their ground state (8 atoms, 540 k-points, spin-polarised): 96 s on 16 vCPUs (Intel Xeon)"}, {"method": "r²SCAN", "program": "our DFT code", "structure_from": "r²SCAN", "calculation": "the dielectric response", "magnetic_order_of_its_ground_state": "antiferromagnetic", "qualified_as": {"highest phonon at Γ with LO–TO splitting": "with PBEsol+U's ε∞", "LO phonon at Γ": "with PBEsol+U's ε∞"}, "values": {"highest phonon at Γ with LO–TO splitting": 621, "LO phonon at Γ": 621}, "vCPU_hours": 13, "longest_run": "Our DFT code, HSE06 DFPT permittivity and Born charges with their ground state (8 atoms, 108 k-points, spin-polarised): 9.2 min on 16 vCPUs (Intel Xeon)"}, {"method": "r²SCAN+D3", "program": "our DFT code", "structure_from": "r²SCAN+D3", "calculation": "lattice dynamics at Γ", "magnetic_order_of_its_ground_state": "antiferromagnetic", "values": {"highest phonon at Γ without LO–TO splitting": 394, "TO phonon at Γ": 394}, "vCPU_hours": 0.65, "longest_run": "Our DFT code, r²SCAN+D3 finite-difference Γ-point phonons with their ground state (8 atoms, 540 k-points, spin-polarised): 2.5 min on 16 vCPUs (Intel Xeon)"}, {"method": "r²SCAN+D4", "program": "our DFT code", "structure_from": "r²SCAN+D4", "calculation": "lattice dynamics at Γ", "magnetic_order_of_its_ground_state": "antiferromagnetic", "values": {"highest phonon at Γ without LO–TO splitting": 390, "TO phonon at Γ": 390}, "vCPU_hours": 0.68, "longest_run": "Our DFT code, r²SCAN+D4 finite-difference Γ-point phonons with their ground state (8 atoms, 540 k-points, spin-polarised): 2.5 min on 16 vCPUs (Intel Xeon)"}, {"method": "r²SCAN+rVV10", "program": "our DFT code", "structure_from": "r²SCAN+rVV10", "calculation": "lattice dynamics at Γ", "magnetic_order_of_its_ground_state": "antiferromagnetic", "values": {"highest phonon at Γ without LO–TO splitting": 393, "TO phonon at Γ": 393}, "vCPU_hours": 0.58, "longest_run": "Our DFT code, r²SCAN+rVV10 finite-difference Γ-point phonons with their ground state (8 atoms, 540 k-points, spin-polarised): 2.2 min on 16 vCPUs (Intel Xeon)"}, {"method": "r²SCAN, with PBEsol+U's ε∞", "program": "VASP 6.6.1", "structure_from": "r²SCAN", "calculation": "the dielectric response", "magnetic_order_of_its_ground_state": "antiferromagnetic", "qualified_as": {"TO phonon at Γ": "from a repeat of the vibrations alone"}, "values": {"TO phonon at Γ": 386}}, {"method": "r²SCAN-L", "program": "VASP 6.6.1", "structure_from": "r²SCAN-L", "calculation": "lattice dynamics at Γ", "magnetic_order_of_its_ground_state": "antiferromagnetic", "values": {"highest phonon at Γ without LO–TO splitting": 365, "TO phonon at Γ": 365}}, {"method": "SCAN", "program": "VASP 6.6.1", "structure_from": "SCAN", "calculation": "lattice dynamics at Γ", "magnetic_order_of_its_ground_state": "antiferromagnetic", "values": {"highest phonon at Γ without LO–TO splitting": 418, "TO phonon at Γ": 418}}], "functionals with a Hubbard U": [{"method": "PBE+U", "program": "our DFT code", "structure_from": "PBE+U", "calculation": "lattice dynamics at Γ", "magnetic_order_of_its_ground_state": "antiferromagnetic", "values": {"highest phonon at Γ without LO–TO splitting": 368, "TO phonon at Γ": 368}, "vCPU_hours": 0.076, "longest_run": "Our DFT code, PBE+U DFPT Γ-point phonons with their ground state (4 atoms, 700 k-points, spin-polarised): 17 s on 16 vCPUs (AMD EPYC)"}, {"method": "PBE+U", "program": "our DFT code", "structure_from": "PBE+U", "calculation": "the dielectric response", "magnetic_order_of_its_ground_state": "antiferromagnetic", "values": {"highest phonon at Γ with LO–TO splitting": 629, "LO phonon at Γ": 629}, "vCPU_hours": 0.53, "longest_run": "Our DFT code, PBE+U DFPT Γ-point phonons, permittivity and Born charges with their ground state (4 atoms, 700 k-points, 14×14×14 non-uniform k-mesh for the field's response in a reduced basis, spin-polarised): 2.0 min on 16 vCPUs (Intel Xeon)", "notes_on_the_results": {"notes": ["In PBE+U, whose gaps are usually too narrow, the least direct gap is only 0.88 eV, so ε∞, which screens the LO–TO splitting, may be too large."]}}, {"method": "PBEsol+U, on the crystal relaxed again in that", "program": "VASP 6.6.1; our DFT code", "relaxed_again_from": "r²SCAN", "calculation": "the dielectric response", "magnetic_order_of_its_ground_state": "antiferromagnetic", "qualified_as": {"TO phonon at Γ": "from a repeat of the vibrations alone"}, "values": {"TO phonon at Γ": 435}, "notes_on_the_results": {"notes": ["The electronic permittivity wasn't repeated. In PBEsol+U the least direct gap is only 0.67 eV, and under 1 eV VASP's response needs more k-points than we give it time for. The ions' part of the permittivity wasn't repeated."]}}, {"method": "PBEsol+U, on the crystal relaxed again in that, with a U of 2.8 eV on Cr", "program": "our DFT code", "relaxed_again_from": "r²SCAN", "calculation": "the dielectric response", "magnetic_order_of_its_ground_state": "antiferromagnetic", "values": {"highest phonon at Γ with LO–TO splitting": 634, "LO phonon at Γ": 634}, "vCPU_hours": 4.6, "longest_run": "Our DFT code, PBEsol+U DFPT Γ-point phonons, permittivity and Born charges with their ground state (8 atoms, 540 k-points, 6,048-point k-mesh for the field's response in a reduced basis, spin-polarised): 8.2 min on 32 vCPUs (AMD EPYC)"}], "hybrid functionals": [{"method": "B3LYP", "program": "our DFT code", "structure_from": "B3LYP", "calculation": "lattice dynamics at Γ", "magnetic_order_of_its_ground_state": "antiferromagnetic", "values": {"highest phonon at Γ without LO–TO splitting": 365, "TO phonon at Γ": 365}, "vCPU_hours": 1.3, "longest_run": "Our DFT code, B3LYP DFPT Γ-point phonons with their ground state (8 atoms, 64 k-points, spin-polarised): 5.0 min on 16 vCPUs (Intel Xeon)"}, {"method": "HSE06", "program": "our DFT code", "structure_from": "HSE06", "calculation": "lattice dynamics at Γ", "magnetic_order_of_its_ground_state": "antiferromagnetic", "values": {"highest phonon at Γ without LO–TO splitting": 416, "TO phonon at Γ": 416}, "vCPU_hours": 1.0, "longest_run": "Our DFT code, HSE06 DFPT Γ-point phonons with their ground state (8 atoms, 64 k-points, spin-polarised): 3.9 min on 16 vCPUs (Intel Xeon)"}, {"method": "HSE06", "program": "our DFT code", "structure_from": "HSE06", "calculation": "the dielectric response", "magnetic_order_of_its_ground_state": "antiferromagnetic", "values": {"highest phonon at Γ with LO–TO splitting": 701, "LO phonon at Γ": 701}, "vCPU_hours": 11, "longest_run": "Our DFT code, HSE06 DFPT permittivity and Born charges with their ground state (8 atoms, 432 k-points, 1,176-point k-mesh for the field's response in a reduced basis, 48-point k-mesh for the exact exchange in that response, spin-polarised): 16 min on 32 vCPUs (AMD EPYC)"}, {"method": "HSE06+D3", "program": "our DFT code", "structure_from": "HSE06+D3", "calculation": "lattice dynamics at Γ", "magnetic_order_of_its_ground_state": "antiferromagnetic", "values": {"highest phonon at Γ without LO–TO splitting": 444, "TO phonon at Γ": 444}, "vCPU_hours": 2.6, "longest_run": "Our DFT code, HSE06+D3 DFPT Γ-point phonons with their ground state (8 atoms, 64 k-points, spin-polarised): 9.8 min on 16 vCPUs (Intel Xeon)"}, {"method": "HSE06+D3", "program": "our DFT code", "structure_from": "HSE06+D3", "calculation": "the dielectric response", "magnetic_order_of_its_ground_state": "antiferromagnetic", "values": {"highest phonon at Γ with LO–TO splitting": 721, "LO phonon at Γ": 721}, "vCPU_hours": 30, "longest_run": "Our DFT code, HSE06 DFPT permittivity and Born charges with their ground state (8 atoms, 432 k-points, 1,176-point k-mesh for the field's response in a reduced basis, 48-point k-mesh for the exact exchange in that response, spin-polarised): 47 min on 32 vCPUs (Intel Xeon)"}, {"method": "HSEsol", "program": "our DFT code", "structure_from": "HSEsol", "calculation": "lattice dynamics at Γ", "magnetic_order_of_its_ground_state": "antiferromagnetic", "values": {"highest phonon at Γ without LO–TO splitting": 433, "TO phonon at Γ": 433}, "vCPU_hours": 5.4, "longest_run": "Our DFT code, HSEsol DFPT Γ-point phonons with their ground state (8 atoms, 64 k-points, spin-polarised): 20 min on 16 vCPUs (Intel Xeon)"}, {"method": "HSEsol", "program": "our DFT code", "structure_from": "HSEsol", "calculation": "the dielectric response", "magnetic_order_of_its_ground_state": "antiferromagnetic", "values": {"highest phonon at Γ with LO–TO splitting": 708, "LO phonon at Γ": 708}, "vCPU_hours": 33, "longest_run": "Our DFT code, HSEsol DFPT permittivity and Born charges with their ground state (8 atoms, 432 k-points, 1,176-point k-mesh for the field's response in a reduced basis, 48-point k-mesh for the exact exchange in that response, spin-polarised): 45 min on 32 vCPUs (AMD EPYC)"}, {"method": "PBE0", "program": "our DFT code", "structure_from": "PBE0", "calculation": "lattice dynamics at Γ", "magnetic_order_of_its_ground_state": "antiferromagnetic", "values": {"highest phonon at Γ without LO–TO splitting": 417, "TO phonon at Γ": 417}, "vCPU_hours": 1.1, "longest_run": "Our DFT code, PBE0 DFPT Γ-point phonons with their ground state (8 atoms, 64 k-points, spin-polarised): 4.3 min on 16 vCPUs (Intel Xeon)"}, {"method": "r²SCAN0", "program": "our DFT code", "structure_from": "r²SCAN0", "calculation": "lattice dynamics at Γ", "magnetic_order_of_its_ground_state": "antiferromagnetic", "values": {"highest phonon at Γ without LO–TO splitting": 446, "TO phonon at Γ": 446}, "vCPU_hours": 1.4, "longest_run": "Our DFT code, r²SCAN0 finite-difference Γ-point phonons with their ground state (8 atoms, 64 k-points, spin-polarised): 5.2 min on 16 vCPUs (Intel Xeon)"}, {"method": "r²SCANh", "program": "our DFT code", "structure_from": "r²SCANh", "calculation": "lattice dynamics at Γ", "magnetic_order_of_its_ground_state": "antiferromagnetic", "values": {"highest phonon at Γ without LO–TO splitting": 397, "TO phonon at Γ": 397}, "vCPU_hours": 1.4, "longest_run": "Our DFT code, r²SCANh finite-difference Γ-point phonons with their ground state (8 atoms, 64 k-points, spin-polarised): 5.1 min on 16 vCPUs (Intel Xeon)"}]}, "without_a_value": [{"methods": ["harmonic phonons (functional: r2SCAN), on r²SCAN in our DFT code"], "why": "It ran, and gave no value of this that we count."}, {"methods": ["harmonic phonons in a learned potential (potential: PET-MAD), on r²SCAN in our DFT code"], "why": "Our set-up doesn't run it: PET-MAD learned from calculations without spin."}, {"methods": ["harmonic phonons in a learned potential (potential: PET-OMAD), on r²SCAN in our DFT code"], "why": "Our set-up doesn't run it: PET-OMAD learned from calculations without spin."}, {"methods": ["the dielectric response, on PBE0 in our DFT code", "the dielectric response, on B3LYP in our DFT code"], "why": "It ran, and gave no value of this that we count. Its report says: This tool's values are printed only as calculated, and are too unsure to count as results. The response to a field didn't converge with the k-points of our usual mesh, nor with those of a finer one."}, {"methods": ["the dielectric response, on r²SCANh in our DFT code"], "why": "It ran, and gave no value of this that we count. Its report says: A magnet's response isn't set up here in r²SCANh, and r²SCAN gave no gap of 0.3 eV or more."}, {"methods": ["the dielectric response, on r²SCAN0 in our DFT code"], "why": "It ran, and gave no value of this that we count. Its report says: A magnet's response isn't set up here in r²SCAN0, and r²SCAN gave no gap of 0.3 eV or more."}, {"methods": ["the dielectric response, on LDA in our DFT code"], "why": "Our set-up doesn't run it: A permittivity needs an insulator, and this crystal has no gap, or almost none. That goes by its ground state in LDA, and not by the real crystal."}, {"methods": ["the dielectric response, on PBEsol in our DFT code"], "why": "Our set-up doesn't run it: A permittivity needs an insulator, and this crystal has no gap, or almost none. That goes by its ground state in PBEsol, and not by the real crystal."}, {"methods": ["the dielectric response, on RPBE in our DFT code"], "why": "Our set-up doesn't run it: A permittivity needs an insulator, and this crystal has no gap, or almost none. That goes by its ground state in RPBE, and not by the real crystal."}, {"methods": ["the dielectric response, on revPBE in our DFT code"], "why": "Our set-up doesn't run it: A permittivity needs an insulator, and this crystal has no gap, or almost none. That goes by its ground state in revPBE, and not by the real crystal."}, {"methods": ["the dielectric response, on BLYP in our DFT code"], "why": "Our set-up doesn't run it: A permittivity needs an insulator, and this crystal has no gap, or almost none. That goes by its ground state in BLYP, and not by the real crystal."}, {"methods": ["the dielectric response, on revPBE+D3 in our DFT code"], "why": "Our set-up doesn't run it: A permittivity needs an insulator, and this crystal has no gap, or almost none. That goes by its ground state in revPBE+D3, and not by the real crystal."}, {"methods": ["the dielectric response, on r²SCAN+rVV10 in our DFT code"], "why": "It ran, and gave no value of this that we count. Its report says: In r²SCAN+rVV10 the gap is under 0.3 eV."}, {"methods": ["the dielectric response, on r²SCAN+D3 in our DFT code"], "why": "It ran, and gave no value of this that we count. Its report says: In r²SCAN+D3 the gap is under 0.3 eV."}, {"methods": ["the dielectric response, on r²SCAN+D4 in our DFT code"], "why": "It ran, and gave no value of this that we count. Its report says: In r²SCAN+D4 the gap is under 0.3 eV."}, {"methods": ["the dielectric response, on PBE in our DFT code"], "why": "Our set-up doesn't run it: A permittivity needs an insulator, and this crystal has no gap, or almost none. That goes by its ground state in PBE, and not by the real crystal."}, {"methods": ["the dielectric response, on PBE+D3 in our DFT code"], "why": "Our set-up doesn't run it: A permittivity needs an insulator, and this crystal has no gap, or almost none. That goes by its ground state in PBE+D3, and not by the real crystal."}], "notes_on_the_results": {"notes_on_several_methods": [{"methods": ["BLYP", "PBE", "PBEsol", "revPBE", "RPBE", "BEEF-vdW", "optB86b-vdW", "optB88-vdW", "PBE+D3", "rev-vdW-DF2", "revPBE+D3", "rVV10", "vdW-DF-cx", "vdW-DF2", "vdW-DF3-opt2", "OFR2", "revTPSS"], "note": "Its relaxed structure has space group Pmmn."}]}}